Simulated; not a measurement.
{"formula": "Nb2O2(Se2O5)(SeO3)2", "space_group": "Pc", "property": "electronic permittivity and Born charges", "method": {"name": "HSE06 perturbation theory, with the ions held, on the structure from r²SCAN", "program": "dft", "known_error": "In our tests of HSE06 on 19 crystals without moments, the electronic permittivity was typically 2% from the measured one, and at worst 35% too low."}, "notes": ["The indices and the reflectance, at normal incidence, hold well below the gap and above the vibrations, and the polarisability is by Clausius and Mossotti's relation. A single permittivity is a mean over directions, and the single index and the reflectance follow from the mean electronic permittivity. The principal indices are listed lowest first, and the birefringence is their spread.", "Tensors have x along a and y in the plane of a and b, and a Born tensor is that of the atom at its site's listed position, with a row for each direction of the field. An element's sites are numbered in the structure's order.", "The structure's stability wasn't tested in HSE06.", "The remaining notes are on the crystal's structure and ground state.", "The gap in r²SCAN is typically 20 to 30% too narrow, by our tests."], "values": {"electronic_permittivity": 3.92, "refractive_index": 1.98, "principal_refractive_indices": [1.927, 1.968, 2.04], "birefringence": 0.113, "reflectance_below_the_gap": 0.108, "electronic_polarisability_Å3_per_formula_unit": 32.5, "electronic_permittivity_tensor": [[4.16, 0, 0.03], [0, 3.71, 0], [0.03, 0, 3.88]], "born_charges_e": [{"site": "Nb1", "mean": 7.15, "tensor": [[7.59, 0.74, -0.11], [0.53, 5.89, -0.51], [-0.1, -1.03, 7.97]]}, {"site": "Nb2", "mean": 7.18, "tensor": [[7.79, 0.79, -0.22], [0.78, 5.95, -0.42], [-0.26, -1.08, 7.82]]}, {"site": "Se1", "mean": 3.99, "tensor": [[4.53, 0.84, 0.33], [0.55, 3.35, 0.65], [0.05, 0.12, 4.08]]}, {"site": "Se2", "mean": 3.89, "tensor": [[4.22, 0.94, 0.34], [0.6, 3.36, 0.55], [0.01, 0.16, 4.09]]}, {"site": "Se3", "mean": 3.53, "tensor": [[3.95, 0.35, 0.2], [-0.03, 4.32, -0.15], [0.53, -0.57, 2.33]]}, {"site": "Se4", "mean": 3.42, "tensor": [[4.21, -0.35, 0.14], [0.24, 3.68, 0.97], [0.37, 0.26, 2.38]]}, {"site": "O1", "mean": -2.55, "tensor": [[-1.42, 0.04, 1.28], [-0.09, -1.14, 0.2], [1.35, -0.26, -5.09]]}, {"site": "O2", "mean": -2.29, "tensor": [[-1.0, -0.03, 0.02], [0.33, -3.64, -1.02], [0.46, -1.87, -2.24]]}, {"site": "O3", "mean": -2.4, "tensor": [[-4.9, -0.18, -1.21], [-1.46, -1.0, -0.5], [-1.11, 0.09, -1.29]]}, {"site": "O4", "mean": -2.33, "tensor": [[-4.67, -0.21, -1.19], [-1.4, -1.01, -0.51], [-1.12, 0.06, -1.31]]}, {"site": "O5", "mean": -2.27, "tensor": [[-0.98, -0.02, 0.03], [0.31, -3.59, -0.98], [0.44, -1.89, -2.22]]}, {"site": "O6", "mean": -2.57, "tensor": [[-1.6, 0.07, 1.51], [-0.04, -1.14, 0.11], [1.42, -0.2, -4.97]]}, {"site": "O7", "mean": -2.24, "tensor": [[-1.36, -1.33, 0.93], [-0.36, -3.01, 1.0], [0.48, 1.88, -2.36]]}, {"site": "O8", "mean": -2.51, "tensor": [[-5.27, 0.41, -0.44], [-0.01, -0.92, 0.07], [-0.95, 0.09, -1.33]]}, {"site": "O9", "mean": -1.71, "tensor": [[-2.0, 0.86, 0.18], [0.9, -2.18, -0.47], [-0.45, 0.15, -0.94]]}, {"site": "O10", "mean": -1.92, "tensor": [[-0.87, 1.09, 0.48], [0.45, -3.82, -0.96], [0.19, -0.63, -1.06]]}, {"site": "O11", "mean": -1.65, "tensor": [[-1.81, 0.19, -1.01], [0.43, -1.18, 0.88], [-0.46, 0.33, -1.94]]}, {"site": "O12", "mean": -2.53, "tensor": [[-5.03, -0.45, -2.16], [-0.37, -0.96, -0.24], [-1.33, -0.19, -1.59]]}, {"site": "O13", "mean": -2.22, "tensor": [[-1.37, -1.27, 0.89], [-0.32, -2.96, 0.93], [0.47, 1.86, -2.32]]}]}, "structure": {"cell": {"a": 11.461, "b": 6.724, "c": 7.59, "beta": 108.95}, "sites": [["Nb", "2a", 0, 0.0043, 0], ["Nb", "2a", 0.3496, 0.4932, 0.8893], ["Se", "2a", 0.0126, 0.4442, 0.7393], ["Se", "2a", 0.336, 0.0567, 0.1524], ["Se", "2a", 0.6613, 0.4824, 0.4333], ["Se", "2a", 0.6739, 0.0709, 0.7794], ["O", "2a", 0.0034, 0.0781, 0.2282], ["O", "2a", 0.011, 0.2871, 0.5592], ["O", "2a", 0.168, 0.4784, 0.8323], ["O", "2a", 0.1828, 0.0144, 0.0538], ["O", "2a", 0.3327, 0.2156, 0.3279], ["O", "2a", 0.3552, 0.4212, 0.6647], ["O", "2a", 0.3595, 0.2133, 0.9899], ["O", "2a", 0.5305, 0.4727, 0.5034], ["O", "2a", 0.5879, 0.0995, 0.3288], ["O", "2a", 0.6775, 0.246, 0.964], ["O", "2a", 0.7669, 0.4157, 0.626], ["O", "2a", 0.8205, 0.0212, 0.3891], ["O", "2a", 0.9921, 0.287, 0.9028]], "relaxed_in": "r²SCAN", "starting_structure": "a calculated one from the Materials Project"}, "ground_state": {"method": "r²SCAN", "program": "dft", "energy_above_hull_meV_per_atom": 0, "magnetic_order": "none"}, "run_times": {"this_property": ["HSE06 single point (38 atoms, 12 k-points): 42 s on 16 vCPUs (AMD EPYC).", "HSE06 DFPT permittivity and Born charges with their ground state (38 atoms, 12 k-points, further k-points of its own for the field's response): 4.2 min on 32 vCPUs (AMD EPYC).", "Together these used 2.4 vCPU-hours."]}}